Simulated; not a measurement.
{"formula": "PtBi2Te", "space_group": "Pnma", "property": "relaxed structure and formation energy", "method": {"name": "r²SCAN+rVV10", "program": "dft"}, "notes": ["A learned potential took the relaxation's first steps, and DFT finished it. No distortion of lower symmetry was looked for, except any that an order of spins or orbitals brings, so the crystal may be unstable against one.", "The hull is built from a list of measured and predicted phases of these elements, in the same method. Most of those were relaxed by a learned potential and then loosely by DFT, which in a few left the potential's cell as it was.", "In our tests the cohesive energies of 22 transition metals missed by 0.4 eV per atom on average, and a compound carries its elements' errors in proportion.", "Without spin–orbit coupling, which lowers free atoms of Tl, Pb, Bi and Po, the cohesive energy is too high.", "The states at the Fermi level are averaged over about 0.1 eV.", "The formation energy is relative to fcc Pt, rhombohedral Bi and trigonal Te.", "Our list of phases has no other structure of this formula, so none was compared."], "structure": {"cell": {"a": 6.691, "b": 7.686, "c": 8.294}, "sites": [["Pt", "4c", 0.1803, 0.25, 0.0739], ["Bi", "8d", 0.1408, 0.5292, 0.8319], ["Te", "4c", 0.048, 0.25, 0.5583]], "relaxed_in": "r²SCAN+rVV10", "before_relaxation": {"source": "a calculated one from the Alexandria database", "space_group": "Pnma", "cell": {"a": 6.729, "b": 7.795, "c": 8.423}, "sites": [["Pt", "4c", 0.1788, 0.25, 0.0736], ["Bi", "8d", 0.1442, 0.5304, 0.8332], ["Te", "4c", 0.047, 0.25, 0.5562]]}}, "values": {"formation_energy_eV_per_atom": -0.17, "energy_above_hull_meV_per_atom": 130, "cohesive_energy_eV_per_atom": 3.6, "band_gap_eV": 0.0, "states_at_fermi_level_per_eV_per_atom": 0.25, "unenhanced_sommerfeld_coefficient_mJ_per_K2_per_mol_of_atoms": 0.6, "density_g_per_cm3": 11.53, "volume_Å3_per_atom": 26.66, "magnetic_order": "none", "formation_energy_with_spin_orbit_eV_per_atom": -0.089, "band_gap_with_spin_orbit_eV": 0.0, "states_at_fermi_level_with_spin_orbit_per_eV_per_atom": 0.29, "dimensions_of_bonding": 3, "is_polar": false, "nearest_neighbours_Å": {"Pt–Te": 2.69, "Pt–Bi": 2.85}, "neighbours": {"Pt": "1 Te at 2.69 Å and 6 Bi (2 at 2.85, 2 at 2.95 and 2 at 2.98 Å)", "Bi": "3 Pt (1 at 2.85, 1 at 2.95 and 1 at 2.98 Å), 3 Te (1 at 3.18, 1 at 3.28 and 1 at 3.59 Å) and 2 Bi at 3.39 and 3.40 Å [1 more Te at 3.87 Å]", "Te": "1 Pt at 2.69 Å and 6 Bi (2 at 3.18, 2 at 3.28 and 2 at 3.59 Å)"}, "lowest_mixture_of_other_formulas": [{"formula": "PtBi2", "space_group": "Pbca", "share_of_atoms": 0.45, "formation_energy_eV_per_atom": -0.274, "structure_is_from": "the Materials Project"}, {"formula": "BiPtTe", "space_group": "P2_13", "share_of_atoms": 0.3, "formation_energy_eV_per_atom": -0.368, "structure_is_from": "the Materials Project"}, {"formula": "Bi2Te3", "space_group": "R-3m", "share_of_atoms": 0.25, "formation_energy_eV_per_atom": -0.268, "structure_is_from": "the Materials Project"}], "energy_above_that_mixture_meV_per_atom": 130}, "notes_on_the_results": {"notes": ["The values with spin–orbit coupling rest on a further run, with no atom moved. All the others leave it out. In our tests on four compounds of Pb, formation energies lay 0.12 eV per atom below measured enthalpies on average without the coupling, and 0.03 below with it. The coupling's change in the states at the Fermi level is only rough, above all near a band's edge, since its tetrahedra aren't corrected for the bands' curvature.", "Through its 3 Te, Bi shares edges with 2 Bi, and corners with 11 Bi (Bi–Te–Bi 62 to 160°). That count leaves out Pt.", "No moments survive from a start with parallel spins.", "Its electrons could fill whole bands, but these overlap the next by at least 0.80 eV."], "on_the_method": {"known_error": "On compounds with a large volume per atom in our tests, it missed measured formation enthalpies by 0.06 eV per atom and volumes by 1.7% on average. Its competing phases and elements may have used any of our builds. Put on one zero, their energies agreed within 0.13 meV per atom in nine of ten, but about one magnetic run in fifty ended in another state."}}, "run_times": {"relaxation_and_ground_state": ["The learned potential PET-MAD, first guess at the structure, which DFT may not use (16 atoms): 11 s on 4 vCPUs (Intel Xeon).", "r²SCAN+rVV10 single point (16 atoms, 24 k-points, spin-polarised): 50 s on 4 vCPUs (Intel Xeon).", "r²SCAN+rVV10 single point, 3 runs (16 atoms): from 4 s (96 k-points, light settings) to 16 s (96 k-points, spin-polarised, light settings) on 16 vCPUs, summing to 32 s.", "r²SCAN+rVV10 relaxation (16 atoms, 96 k-points, 9 steps): 16 s on 16 vCPUs (AMD EPYC).", "r²SCAN+rVV10 single point with band energies, 3 runs (16 atoms, 120 k-points): from 14 s (bands at 120 k-points) to 26 s (bands at 27 k-points) on 16 vCPUs, summing to 66 s.", "r²SCAN+rVV10 single point with density of states (16 atoms, 54 k-points, 432-point k-mesh for the density of states): 22 s on 16 vCPUs (Intel Xeon).", "r²SCAN+rVV10+SOC single point with density of states (16 atoms, 54 k-points, 432-point k-mesh for the density of states): 2.3 min on 16 vCPUs (Intel Xeon).", "Together these used 77 vCPU-minutes."]}}